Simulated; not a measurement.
{"material": "amorphous Si₉₀Zr₁₀ oxynitride with 20% N", "family": "silicate glasses and oxynitrides", "design": {"base": "Si", "second": "Zr", "second_percent": 10, "third": null, "third_percent": 0, "fourth": null, "fourth_percent": 0, "nitrogen": 20}, "nominal_atomic_percent": {"N": 12.9, "O": 51.61, "Si": 31.94, "Zr": 3.55}, "method": "One cell of this glass, which learned potentials quenched from the melt and DFT then relaxed. One cell's values scatter about the glass's. Springs kept the hot anions from pairing. So fast a quench leaves more disorder than a real glass has, and the composition may really crystallise or unmix. VASP then calculated the cells in r²SCAN+rVV10 at one k-point, without spin. A cell counts as relaxed if no force is over 0.15 eV/Å. A learned potential proposes how the ions follow a strain or a field, and directions in which it slides are pinned. That can leave one cell's modulus a fifth too high. The moduli are Voigt's averages, an upper bound. Neighbours are counted within 1.32 times the cation's usual distance to its three nearest anions, and their means are over the cations. The mean bond length averages each kind of bond's median. The formation energy is from the elements' crystals and molecules, whose runs had their own cutoff and k-meshes, with no correction. The electrons' responses are plain r²SCAN's. The spectrum is of independent electrons on a finer mesh, with the empty bands raised by HSE06's shift. Tauc's line is fitted where α is 30,000 to 200,000 per cm, and no gap is given where it ends well below the cells' lowest transitions. The index is at 633 nm, from ε∞ in a finite field, with that spectrum's dispersion.", "check_against_measurements": {"summary": "Against measurements on dense films and bulk glasses of oxides and oxynitrides, this method's mean error, and its root-mean-square error in a change, were: density 1% low and 5% (45 cases); Young's modulus 18% low and 21% (29 cases); index 1% high and 3% (34 cases); dielectric constant κ 3% low and 37% (76 cases); Tauc gap 13% low and 23% (31 cases, and 1 with no value). Over amorphous materials of all sorts, they were 1% high and 2% for 50 bond lengths, and 1% high and 13% for 53 coordination numbers. No formation energy or thermal conductivity was compared.", "properties": {"density": {"bar": "met", "least_change_taken_as_resolved": "12%"}, "Young's modulus": {"bar": "missed, with an error in a change of 21% (23% among films), against a bar of 11% and 64% for predicting no change", "least_change_taken_as_resolved": "26%"}, "refractive index": {"bar": "missed, with an error in a change of 4.1% among films, against a bar of 3.5% and 19% for predicting no change", "least_change_taken_as_resolved": "7%"}, "dielectric constant κ": {"bar": "missed, with an error in a change of 37% (45% among films), against a bar of 15% and 90% for predicting no change", "least_change_taken_as_resolved": "45%"}, "Tauc gap": {"bar": "missed, with an error in a change of 23%, against a bar of 9% and 39% for predicting no change", "least_change_taken_as_resolved": "26%"}, "mean bond length": {"bar": "missed, with an error in a change of 2.7% among films, against a bar of 2% and 22% for predicting no change", "least_change_taken_as_resolved": "4%"}, "mean coordination number": {"bar": "missed, with an error in a change of 13% (15% among films), against a bar of 10% and 69% for predicting no change", "least_change_taken_as_resolved": "17%"}}}, "atoms_in_the_cell": {"N": 14, "O": 53, "Si": 33, "Zr": 4}, "density_g_per_cm3": 2.755, "youngs_modulus_gpa": 90.095, "mean_coordination": 4.162, "mean_bond_length_angstrom": 1.713, "formation_energy_ev_per_atom": -2.534, "static_dielectric_constant": 6.22, "refractive_index": 1.665, "tauc_gap_ev": 5.367, "bulk_modulus_gpa": 62.088, "shear_modulus_gpa": 35.804, "electronic_dielectric_constant": 2.72, "hse06_gap_between_levels_at_gamma_ev": 4.05, "failures": [], "structure_from_the_learned_potential": {"cubic_cell_side_angstrom": 11.273, "positions_angstrom": {"N": [[2.567, 1.887, 4.604], [6.856, 1.216, 5.14], [1.645, 7.217, 1.682], [5.081, 4.924, 8.485], [0.805, 3.335, 10.651], [3.894, 0.624, 2.159], [3.074, 1.762, 10.223], [1.313, 0.825, 0.954], [2.489, 1.777, 7.112], [6.931, 7.097, 8.713], [0.916, 10.885, 6.016], [8.836, 3.102, 6.137], [7.76, 6.226, 5.81], [2.543, 3.137, 1.935]], "O": [[10.132, 7.215, 1.528], [1.216, 6.615, 5.869], [4.338, 0.28, 8.819], [7.816, 8.44, 1.111], [3.457, 7.861, 3.525], [6.492, 3.118, 9.837], [6.743, 3.946, 4.794], [1.743, 11.098, 8.674], [2.5, 4.315, 6.156], [5.681, 6.694, 4.197], [0.168, 4.921, 1.704], [9.544, 2.261, 10.357], [10.824, 2.781, 8.16], [9.601, 7.501, 10.08], [2.357, 4.893, 9.115], [0.269, 0.119, 3.274], [10.018, 4.788, 9.605], [4.934, 2.561, 3.427], [0.851, 8.525, 3.996], [2.798, 5.067, 0.279], [4.743, 2.968, 5.916], [6.076, 8.735, 10.711], [9.219, 10.883, 5.164], [6.987, 0.516, 2.251], [9.416, 6.481, 7.792], [5.637, 0.627, 0.05], [11.055, 4.568, 6.215], [8.486, 10.936, 10.057], [9.769, 0.801, 1.432], [0.493, 6.112, 10.831], [1.134, 8.789, 7.488], [7.462, 4.675, 7.603], [3.011, 6.882, 7.639], [5.388, 7.278, 1.663], [9.295, 9.367, 3.07], [3.415, 10.562, 11.226], [1.228, 4.617, 3.992], [6.544, 2.402, 7.469], [5.541, 9.799, 1.848], [7.516, 3.067, 0.844], [0.005, 2.574, 2.633], [10.572, 10.597, 8.279], [4.316, 6.757, 9.861], [2.21, 9.775, 2.228], [0.482, 6.553, 8.443], [4.982, 3.724, 0.77], [7.07, 8.861, 4.76], [8.522, 0.786, 7.54], [4.018, 5.352, 2.674], [6.55, 5.465, 10.872], [8.166, 6.983, 3.271], [8.242, 9.436, 8.09], [0.083, 2.085, 5.692]], "Si": [[2.838, 1.011, 8.575], [1.869, 2.19, 0.084], [0.298, 6.495, 1.207], [7.859, 6.381, 7.531], [7.165, 7.245, 4.533], [10.322, 6.357, 9.175], [5.812, 6.184, 9.584], [0.945, 3.868, 2.611], [5.513, 0.146, 1.667], [10.493, 3.102, 6.595], [5.852, 2.565, 4.772], [6.244, 3.707, 8.343], [0.763, 10.347, 7.617], [4.587, 6.841, 3.023], [3.682, 4.411, 1.427], [7.736, 1.753, 6.53], [1.174, 5.045, 5.542], [10.585, 3.277, 9.695], [7.813, 4.484, 5.863], [3.167, 2.852, 5.973], [8.941, 7.991, 2.26], [1.572, 4.907, 10.525], [6.136, 8.538, 1.018], [8.984, 10.821, 8.454], [1.447, 7.232, 7.357], [11.237, 1.07, 2.034], [1.432, 1.175, 5.78], [4.246, 0.461, 10.44], [1.994, 8.265, 2.855], [6.414, 3.883, 0.021], [3.611, 5.819, 8.692], [3.432, 1.973, 3.112], [2.635, 10.98, 1.332]], "Zr": [[7.941, 8.602, 9.871], [10.962, 10.02, 4.461], [8.304, 1.295, 0.244], [7.682, 10.666, 4.115]]}}, "structure_relaxed_by_dft": {"cubic_cell_side_angstrom": 11.208, "positions_angstrom": {"N": [[2.571, 1.892, 4.566], [6.793, 1.215, 5.101], [1.644, 7.098, 1.702], [5.059, 4.898, 8.444], [0.803, 3.31, 10.583], [3.856, 0.614, 2.128], [3.099, 1.767, 10.18], [1.298, 0.787, 0.918], [2.514, 1.806, 7.066], [6.895, 7.072, 8.67], [0.958, 10.823, 5.993], [8.783, 3.066, 6.098], [7.748, 6.196, 5.783], [2.501, 3.107, 1.889]], "O": [[10.071, 7.198, 1.515], [1.18, 6.613, 5.803], [4.371, 0.312, 8.746], [7.75, 8.39, 1.101], [3.416, 7.814, 3.555], [6.485, 3.112, 9.807], [6.758, 3.94, 4.703], [1.766, 11.071, 8.644], [2.479, 4.335, 6.091], [5.633, 6.627, 4.217], [0.087, 4.867, 1.655], [9.481, 2.224, 10.321], [10.764, 2.736, 8.116], [9.558, 7.476, 10.052], [2.348, 4.839, 9.028], [0.297, 0.092, 3.273], [9.937, 4.751, 9.554], [4.91, 2.561, 3.358], [0.808, 8.46, 3.959], [2.781, 5.051, 0.26], [4.736, 3.048, 5.835], [5.998, 8.651, 10.644], [9.158, 10.847, 5.166], [6.943, 0.523, 2.264], [9.392, 6.467, 7.766], [5.655, 0.622, 0.056], [10.971, 4.554, 6.181], [8.418, 10.861, 10.009], [9.691, 0.705, 1.437], [0.477, 6.083, 10.742], [1.122, 8.749, 7.479], [7.438, 4.651, 7.568], [3.013, 6.841, 7.549], [5.336, 7.207, 1.685], [9.22, 9.326, 3.061], [3.442, 10.486, 11.136], [1.17, 4.586, 3.941], [6.48, 2.384, 7.43], [5.502, 9.733, 1.852], [7.497, 3.075, 0.891], [11.182, 2.525, 2.582], [10.53, 10.573, 8.257], [4.262, 6.733, 9.805], [2.195, 9.676, 2.17], [0.509, 6.495, 8.387], [4.951, 3.705, 0.771], [7.018, 8.807, 4.752], [8.454, 0.782, 7.512], [3.956, 5.293, 2.701], [6.514, 5.47, 10.842], [8.102, 6.93, 3.246], [8.225, 9.36, 8.033], [0.091, 2.074, 5.644]], "Si": [[2.864, 1.046, 8.526], [1.87, 2.177, 0.089], [0.278, 6.446, 1.195], [7.839, 6.359, 7.503], [7.116, 7.194, 4.524], [10.295, 6.324, 9.159], [5.772, 6.18, 9.546], [0.893, 3.834, 2.561], [5.476, 0.142, 1.673], [10.43, 3.076, 6.558], [5.832, 2.586, 4.7], [6.224, 3.69, 8.309], [0.783, 10.313, 7.599], [4.533, 6.779, 3.05], [3.646, 4.39, 1.418], [7.673, 1.734, 6.49], [1.138, 5.039, 5.485], [10.517, 3.242, 9.649], [7.793, 4.46, 5.82], [3.167, 2.881, 5.92], [8.875, 7.952, 2.251], [1.564, 4.874, 10.438], [6.069, 8.462, 1.018], [8.937, 10.757, 8.413], [1.445, 7.201, 7.298], [11.166, 1.008, 2.01], [1.447, 1.18, 5.743], [4.268, 0.464, 10.366], [1.967, 8.19, 2.84], [6.398, 3.884, 0.055], [3.595, 5.783, 8.617], [3.405, 1.966, 3.071], [2.619, 10.887, 1.287]], "Zr": [[7.896, 8.568, 9.839], [10.892, 9.959, 4.48], [8.226, 1.278, 0.27], [7.627, 10.609, 4.102]]}}, "run_times": ["melt and quench on the learned potential PET-MAD-S 1.6 (with VASP's single points, to correct its pressure), 6 runs (96 to 104 atoms): 5,662 to 7,794 s each on 4 vCPUs (AMD EPYC, Intel Xeon).", "r²SCAN+rVV10 relaxation in VASP, 6 runs (96 to 104 atoms): 291 to 458 s each on 16 vCPUs (AMD EPYC, Intel Xeon).", "r²SCAN response to a field in VASP, 4 runs (96 to 104 atoms): 731 to 1,490 s each on 16 vCPUs (AMD EPYC, Intel Xeon).", "r²SCAN response to a field in VASP (again, by damped steps, as the Born charges had missed their sum rule), 2 runs (96 to 104 atoms): 2,917 to 3,213 s each on 16 vCPUs (AMD EPYC).", "r²SCAN+rVV10 force constants in VASP, 4 runs (96 to 104 atoms): 354 to 679 s each on 16 vCPUs (AMD EPYC, Intel Xeon).", "r²SCAN+rVV10 elastic constants in VASP, 6 runs (96 to 104 atoms): 730 to 1,208 s each on 16 vCPUs (AMD EPYC, Intel Xeon).", "HSE06 levels in VASP, 4 runs (96 to 104 atoms): 101 to 267 s each on 16 vCPUs (AMD EPYC, Intel Xeon).", "r²SCAN optical spectrum in VASP, 4 runs (96 to 104 atoms): 346 to 881 s each on 16 vCPUs (AMD EPYC, Intel Xeon)."]}